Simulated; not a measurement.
{"formula": "Ag2CuRhF6", "space_group": "P2_1/c", "property": "effective masses", "method": {"name": "r²SCAN without spin–orbit coupling or phonons, as the bare bands' conductivity masses, averaged over each edge's carriers at 300 K", "program": "The DFT code and BoltzTraP2 26.3.1", "known_error": "We have no test on the edges of a gap that may lie between d levels, whose masses depend strongly on the functional."}, "notes": ["A carrier's mass is the harmonic mean over directions.", "The distance to the next band is the least at one k-point, among the states within 0.1 eV of the edge.", "Spin–orbit coupling splits a degenerate valence top, and can make the holes' density-of-states mass lighter.", "Coordinates of k are in the reciprocal axes of the conventional cell.", "The remaining notes are on the crystal's structure and ground state.", "r²SCAN puts Cu's and Ag's filled d levels too high, so such a compound's gap is typically 1 to 2 eV too narrow, and can close."], "caution": "Some of these results are doubtful; see the notes after them.", "structure": {"cell": {"a": 5.7, "b": 5.65, "c": 9.772, "beta": 125.39}, "sites": [["Ag", "4e", 0.2386, 0.0431, 0.7483], ["Cu", "2a", 0, 0, 0], ["Rh", "2d", 0.5, 0, 0.5], ["F", "4e", 0.1694, 0.2041, 0.4561], ["F", "4e", 0.2507, 0.7121, 0.4531], ["F", "4e", 0.3422, 0.0126, 0.2531]], "relaxed_in": "r²SCAN", "starting_structure": "a calculated one from the Alexandria database"}, "values": {"electron_mass_mₑ": 0.5, "electron_masses_by_direction_mₑ": {"normal to the ab plane": 0.49, "along a": 0.5, "along b": 0.5}, "electron_density_of_states_mass_mₑ": 0.49, "effective_density_of_conduction_states_at_300_K_per_cm3": 8.7e+18, "conduction_bottom_at": "Γ", "distance_to_the_next_conduction_band_eV": 0.25, "hole_mass_mₑ": 2.7, "hole_masses_by_direction_mₑ": {"at 6° from the normal to the ab plane": 1.9, "at 6° from a": 3.2, "along b": 3.5}, "hole_density_of_states_mass_mₑ": 11, "effective_density_of_valence_states_at_300_K_per_cm3": 9.6e+20, "valence_top_at": "zone-boundary point k = (0, 0.5, 0.5)", "distance_to_the_next_valence_band_eV": 0.0}, "ground_state": {"method": "r²SCAN", "program": "dft", "energy_above_hull_meV_per_atom": 68, "magnetic_order": "none"}, "notes_on_the_results": {"notes": ["Two bands meet at the valence top, to within 5 meV.", "The gap of these bands, 0.40 eV, is well under HSE06's with spin–orbit coupling, 1.44, but HSE06 can overstate the gaps of such compounds, so either may be the nearer."]}, "run_times": {"this_property": ["r²SCAN single point with band energies, 6 runs (20 atoms, 96 k-points): from 12 s (bands at 63 k-points) to 42 s (bands at 320 k-points) on 16 vCPUs (AMD EPYC), summing to 2.2 min.", "BoltzTraP2, band interpolation and Boltzmann transport (20 atoms, 6 bands, 667 irreducible k-points): 24 s on 4 vCPUs (Intel Xeon).", "Together these used 37 vCPU-minutes."]}}